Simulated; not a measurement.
{"step": "Si• + NH₃ → Si–NH₂ + H", "site": "a dangling bond on Si, backed by two Ge and one Si", "place": "0.6 Å into the Si₀.₇₅Ge₀.₂₅ from interface 4, the lower (001) face of Si₀.₇₅Ge₀.₂₅ under SiO₂", "stack": "HfO₂/SiO₂ on Si₀.₇₅Ge₀.₂₅(001)", "series": ["a molecule that passivates one dangling bond and frees an H atom (at H116, a dangling bond on Si, backed by two Ge and one Si) in a stack of HfO₂/SiO₂ on Si₀.₇₅Ge₀.₂₅(001), by the molecule", "the step X• + NH₃ → X–NH₂ + H (X is the site's own atom), at the dangling bonds in a stack of HfO₂/SiO₂ on Si₀.₇₅Ge₀.₂₅(001)", "X• + NH₃ → X–NH₂ + H (X is the site's own atom), at the dangling bond that H116 leaves in a stack of HfO₂/SiO₂ on Si(001), and in stacks of the same bonding, by the channel's share of Ge"], "model": "The clean cell has 289 atoms and is 10.9 × 10.9 Å in the plane. It repeats 16 Å of Si₀.₇₅Ge₀.₂₅, 6 Å of amorphous SiO₂, 10 Å of amorphous HfO₂ and 6 Å of amorphous SiO₂, with no vacuum. The cell is a periodic stack of 16 Å of Si₀.₇₅Ge₀.₂₅(001), at Si's r²SCAN lattice in the plane, and 10 Å of amorphous HfO₂, of about 9.5 g/cm³, with 6 Å of amorphous SiO₂ between them on each side. The alloy is ordered, and its outermost plane on each face is all Si. The channel's two faces have 24 Si–O and 4 Si–H bonds, and 2 Si–Si between their own atoms. The film has just enough oxygen to close every shell. The learned potentials NEP89 and PET-MAD melted the film and cooled it over about 160 ps, with restraints that kept the faces' chosen bonds, the layers and a small dipole, and kept it from crystallising. It was chosen from several such quenches for a clean gap and a weak field in the channel, in r²SCAN, as HfO₂/SiO₂ on Si(001), whose elements were then changed. r²SCAN made and undid 12 defects in it, to let it settle, and relaxed its atoms and its period. A real interface has many local structures, and this is only one model.", "method": "Plane-wave PAW DFT in our DFT code, with waves that fade out about a cutoff of 510 eV and end at 561, the one k-point (¼, ¼, ¼) and 0.01 eV of Gaussian smearing. A model of springs sketched routes for this step, with its possible partners and the sides from which they meet. PET-MAD and another learned potential followed those, and proposed 8 routes. The meta-GGA r²SCAN took a single point at each one's top, and relaxed the ends of each, with all atoms free in a fixed lattice. It ran a climbing-image nudged elastic band of five inner images on 3 of them, and the one with about the lowest top is given, with a preference for the named bonds and for low ends. The screened hybrid HSE06 then relaxed that route's ends and band again. The values in the double range-separated hybrid HISS and the long-range corrected hybrid LC-ωPBE are single points on HSE06's structures. The values in r²SCAN+rVV10 and the GGA RPBE are single points on r²SCAN's structures. The periodic images of each stage's fitted dipole are removed by this study's own model of layered dielectrics. Every functional's start, top and end were solved with a search for lower electronic states. This is one step at one site of one model, and another mechanism can be lower. The energies have no vibrations, tunnelling or temperature.", "known_errors": "Against 10 measured activation energies of H₂'s reaction with dangling bonds and of the H's loss, with zero-point terms, HSE06 was 0.35 eV off on average (16% of their size). That missed our marks, but beat predicting no change between like cases. The others' mean misses were: HISS 0.36 eV (17%), r²SCAN 0.39 eV (18%). At the Si and Ge of a channel, its barriers counted from H₂ in the gas were on average 0.33 eV too low (21%), and its energies to free an H atom 0.48 eV too high (18%). Some of the measured barriers count from H₂ dissolved in the oxide, which could move that first error by 0.1 eV (6%) either way. Those are all in Si, SiGe, SiC or SiO₂, and no other material's, passivant's or step's energy was checked. In 162 cases drawn at random, a wider search from another seed found a top over 0.1 eV lower in r²SCAN for 11, by up to 1.05 eV (65% of its barrier). In 124 cases, VASP's r²SCAN barrier on the same structures differed by 0.01 eV on average (0.9%). A site alone was relaxed once from the clean stack's structure, with no search for lower forms. ", "notes": ["In HSE06 and r²SCAN the step between the relaxed ends differs from its name, as Si131–N290 also forms and Si6–N290 is bonded at both ends.", "In HSE06 and r²SCAN the H that is given off ends bonded to Si11, and not as a free atom."], "conventions": "The reaction energy is the end's less the start's. Each is this route's own local minimum, with the reactants or the products side by side, and their lowest form can lie well under it. Atoms keep their numbers in the clean stack, but for added ones and the site's own H, which follow those, and z runs across the layers. Each near atom is given in one periodic image, so a bond may cross the cell's edge. An IAO charge is an atom's charge in our DFT code's intrinsic atomic orbitals.", "bonds_in_HSE06": {"broken": ["N290–H293"], "formed": ["Si11–H293", "Si131–N290"]}, "barrier_eV": {"HSE06": 1.36, "HISS": 1.47, "LC-ωPBE": 1.47, "r²SCAN": 1.25, "r²SCAN+rVV10": 1.24, "RPBE": 1.24}, "reverse_barrier_eV": {"HSE06": 0.5, "HISS": 0.57, "LC-ωPBE": 0.66, "r²SCAN": 0.44, "r²SCAN+rVV10": 0.43, "RPBE": 0.42}, "reaction_energy_eV": {"HSE06": 0.86, "HISS": 0.9, "LC-ωPBE": 0.81, "r²SCAN": 0.8, "r²SCAN+rVV10": 0.81, "RPBE": 0.82}, "eV over the neutral dangling bond alone and NH₃ in the gas": {"start": {"HSE06": 0.18, "HISS": 0.2, "LC-ωPBE": 0.3, "r²SCAN": -0.06, "r²SCAN+rVV10": -0.34, "RPBE": 0.69}, "top": {"HSE06": 1.55, "HISS": 1.67, "LC-ωPBE": 1.76, "r²SCAN": 1.19, "r²SCAN+rVV10": 0.9, "RPBE": 1.92}, "end": {"HSE06": 1.04, "HISS": 1.1, "LC-ωPBE": 1.11, "r²SCAN": 0.75, "r²SCAN+rVV10": 0.48, "RPBE": 1.51}}, "agreement_of_the_functionals": {"spread_of_the_barrier": "0.23 eV, or 17% of HSE06's barrier", "all_give_the_reaction_energy_one_sign": true}, "paths": {"HSE06": {"distance_along_it_angstrom": [0.0, 0.57, 1.13, 1.69, 2.3, 2.79, 3.35], "uncorrected_energy_eV": [0.0, 0.12, 1.36, 1.06, 0.97, 0.93, 0.86], "lengths_angstrom": {"Si6–N290": [2.0, 1.99, 1.8, 1.71, 1.73, 1.76, 1.81], "Si11–H293": [2.87, 2.58, 1.91, 1.59, 1.58, 1.58, 1.59], "Si131–N290": [3.36, 3.49, 3.42, 3.16, 2.81, 2.49, 2.12], "N290–H293": [1.02, 1.03, 1.59, 2.32, 2.78, 2.95, 3.09]}}, "r²SCAN": {"distance_along_it_angstrom": [0.0, 0.53, 1.14, 1.76, 2.21, 2.86, 3.41], "uncorrected_energy_eV": [0.0, 0.08, 1.24, 0.93, 0.87, 0.85, 0.81], "lengths_angstrom": {"Si6–N290": [2.01, 2.0, 1.81, 1.71, 1.73, 1.76, 1.81], "Si11–H293": [2.88, 2.63, 1.91, 1.58, 1.58, 1.58, 1.59], "Si131–N290": [3.37, 3.48, 3.44, 3.14, 2.92, 2.54, 2.16], "N290–H293": [1.02, 1.03, 1.58, 2.38, 2.7, 2.91, 3.07]}}}, "hydrogen's_vibrations_in_r²SCAN": {"moving_atoms_with_all_others_held": ["H293"], "harmonic_modes_per_cm": {"start": [1000, 1197, 3278], "top": ["1001i", 793, 863], "end": [431, 616, 1593]}, "zero_point_energy_to_add_eV": {"barrier": {"H": -0.237, "D": -0.167}, "reverse_barrier": {"H": -0.061, "D": -0.043}, "reaction_energy": {"H": -0.176, "D": -0.124}}}, "rates": {"about": "Estimates as (kT/h) exp(−barrier/kT), with any zero-point term above, and with no entropy or tunnelling. They are for atoms that already lie as at that end, so the supply of a reactant isn't in them. A barrier under 0.15 eV has none, nor has a path with no top between its ends, or an end that is held or that lies over a dip. The isotope ratio is from the harmonic partition functions of the modes above. An error of 0.1 eV is a factor of 18 at 125 °C, and of 6 at 400 °C.", "forward at 125 °C": {"log10_per_second": {"HSE06": -1.3, "HISS": -2.7, "LC-ωPBE": -2.7, "r²SCAN": 0.1, "r²SCAN+rVV10": 0.2, "RPBE": 0.2}, "spread_in_decades": 2.9, "rate_over_that_with_D_for_every_moving_H": 7.1}, "forward at 400 °C": {"log10_per_second": {"HSE06": 4.7, "HISS": 3.9, "LC-ωPBE": 3.9, "r²SCAN": 5.6, "r²SCAN+rVV10": 5.6, "RPBE": 5.6}, "spread_in_decades": 1.7, "rate_over_that_with_D_for_every_moving_H": 3.1}, "reverse at 125 °C": {"log10_per_second": {"HSE06": 7.4, "HISS": 6.5, "LC-ωPBE": 5.3, "r²SCAN": 8.1, "r²SCAN+rVV10": 8.2, "RPBE": 8.4}, "spread_in_decades": 3.1, "rate_over_that_with_D_for_every_moving_H": 1.9}, "reverse at 400 °C": {"log10_per_second": {"HSE06": 9.9, "HISS": 9.3, "LC-ωPBE": 8.7, "r²SCAN": 10.3, "r²SCAN+rVV10": 10.4, "RPBE": 10.5}, "spread_in_decades": 1.8, "rate_over_that_with_D_for_every_moving_H": 1.6}}, "electrons_in_HSE06": {"gap of Si₀.₇₅Ge₀.₂₅, eV": 0.91, "start": {"iao_charges": {"N290": -0.68, "H291": 0.32, "H292": 0.33, "H293": 0.31, "Si6": 0.15}, "hirshfeld_spins": {"Si6": 0.29, "Si5": 0.13, "N290": 0.06, "Si13": 0.05}, "localised orbitals over the valence edge of Si₀.₇₅Ge₀.₂₅": [{"eV": 0.77, "spin": "up", "filling": 1.0, "largest_shares": {"Si6": 0.25, "Si5": 0.14, "Si13": 0.05, "N290": 0.05}}]}, "top": {"iao_charges": {"N290": -0.76, "H291": 0.31, "H292": 0.31, "H293": 0.05, "Si6": 0.38}, "hirshfeld_spins": {"H293": 0.17, "Si19": 0.11, "N290": 0.11, "Si11": 0.11}, "localised orbitals over the valence edge of Si₀.₇₅Ge₀.₂₅": [{"eV": 0.28, "spin": "up", "filling": 1.0, "largest_shares": {"H293": 0.18, "Si19": 0.13, "N290": 0.08, "Si11": 0.07}}, {"eV": 1.21, "spin": "down", "filling": 0.0, "largest_shares": {"H293": 0.12, "Si19": 0.07, "Si6": 0.06, "Si11": 0.05}}]}, "end": {"iao_charges": {"N290": -0.8, "H291": 0.32, "H292": 0.32, "H293": -0.1, "Si6": 0.4}, "hirshfeld_spins": {"Si19": 0.18, "H293": 0.15, "Si3": 0.13, "Si11": 0.12}, "localised orbitals over the valence edge of Si₀.₇₅Ge₀.₂₅": [{"eV": 0.57, "spin": "down", "filling": 0.0, "largest_shares": {"Si19": 0.15, "H293": 0.15, "Si3": 0.11, "Si11": 0.09}}]}}, "ends_in_HSE06": {"start": [{"atom": "N290", "bonds_angstrom": {"H291": 1.015, "H293": 1.019, "H292": 1.021, "Si6": 2.0}, "bond_angles_degrees": [105.6, 105.9, 106.3, 106.6, 114.1, 117.4]}, {"atom": "H291", "bonds_angstrom": {"N290": 1.015}}, {"atom": "H292", "bonds_angstrom": {"N290": 1.021}}, {"atom": "H293", "bonds_angstrom": {"N290": 1.019}}, {"atom": "Si6", "bonds_angstrom": {"N290": 2.0, "Ge9": 2.352, "Ge16": 2.357, "Si5": 2.413}, "bond_angles_degrees": [91.3, 94.3, 103.0, 105.8, 106.3, 150.8]}], "end": [{"atom": "N290", "bonds_angstrom": {"H291": 1.013, "H292": 1.015, "Si6": 1.812, "Si131": 2.119}, "bond_angles_degrees": [101.2, 102.9, 104.7, 107.0, 108.0, 129.9]}, {"atom": "H291", "bonds_angstrom": {"N290": 1.013}}, {"atom": "H292", "bonds_angstrom": {"N290": 1.015}}, {"atom": "H293", "bonds_angstrom": {"Si11": 1.589}}, {"atom": "Si6", "bonds_angstrom": {"N290": 1.812, "Ge16": 2.369, "Ge9": 2.375, "Si5": 2.42}, "bond_angles_degrees": [104.4, 104.6, 106.9, 109.8, 110.5, 119.7]}]}, "near_atoms_in_HSE06_angstrom": {"start": {"H293": [-0.01, -0.62, -0.23], "N290": [-0.22, -1.37, -0.89], "Si11": [0.58, 1.86, 1.09], "H292": [-0.67, -0.93, -1.69], "H291": [0.68, -1.71, -1.22], "Si3": [2.38, 0.83, -0.11], "O113": [2.18, 0.02, -1.53], "Si24": [-0.77, 0.5, 2.55], "Si6": [-1.39, -2.66, 0.09], "O180": [0.22, 1.06, -2.69], "Ge16": [-2.33, -0.91, 1.38], "O108": [-2.21, 1.79, -0.28], "Si8": [-1.09, 2.97, -0.19], "Si7": [-3.37, 0.69, 0.02], "Si203": [1.74, 0.58, -2.99], "Ge9": [0.37, -3.55, 1.38], "O213": [-2.0, -1.03, -3.11], "O117": [-3.77, 0.07, -1.45], "Si257": [-3.16, 0.14, -2.94], "O157": [1.71, -0.68, -3.99], "O276": [-0.16, -3.06, -3.29], "O109": [3.11, -3.49, -0.33], "Si131": [-1.68, -2.51, -3.69], "O111": [1.12, -4.69, -1.52], "Si243": [1.19, -4.01, -2.98], "Si5": [-3.03, -4.43, 0.11], "O194": [2.71, -3.4, -3.09], "O161": [-2.9, -3.41, -3.2]}, "top, those over 0.1 Å from the start": {"H293": [0.0, 0.0, 0.0], "N290": [-0.35, -1.34, -0.78], "Si11": [0.48, 1.59, 0.94], "H292": [-0.8, -0.9, -1.58], "H291": [0.57, -1.62, -1.09], "Si6": [-1.31, -2.5, 0.2], "Ge16": [-2.39, -0.86, 1.47], "O108": [-2.36, 1.9, -0.29]}, "end, those over 0.1 Å from the start": {"H293": [0.14, 0.4, 0.15], "N290": [-0.92, -1.99, -1.5], "Si11": [0.48, 1.71, 0.98], "H292": [-1.07, -0.99, -1.46], "H291": [0.09, -2.07, -1.53], "O108": [-2.33, 1.92, -0.28], "O213": [-2.12, -0.89, -3.38], "Si257": [-3.22, 0.23, -3.01], "O276": [0.01, -3.13, -3.51], "Si131": [-1.55, -2.43, -3.48], "Si243": [1.28, -4.05, -3.04], "O194": [2.8, -3.47, -3.09], "O161": [-2.78, -3.39, -3.03]}}, "other_routes_in_r²SCAN": ["Its top lies 0.00 eV over the given one's, and in it Si3–N290 also breaks.", "Its top lies 0.48 eV over the given one's, and in it Si6–N290 doesn't change as named."], "run_times": ["r²SCAN relaxation in our DFT code (289 atoms): 197 s on 16 vCPUs (AMD EPYC).", "r²SCAN single point with a search for lower states in our DFT code, 2 runs (288 to 289 atoms): 210 to 242 s each on 32 vCPUs (AMD EPYC).", "sketches of the reaction's routes from a model of springs: 4 s on 2 vCPUs (AMD EPYC).", "searches for saddles and their ends with a learned potential, and not DFT (292 atoms): 162 s on one shared H100.", "r²SCAN single point in our DFT code, 8 runs (292 atoms): 96 to 422 s each on 32 vCPUs (AMD EPYC, Intel Xeon).", "r²SCAN relaxation of a reaction's end in our DFT code, 17 runs (288 to 292 atoms): 202 to 1,439 s each on 32 vCPUs (AMD EPYC, AMD EPYC 9755, Intel Xeon).", "search of the reaction's routes with the learned potential PET-MAD (292 atoms): 963 s on 16 vCPUs (AMD EPYC).", "r²SCAN elastic band in our DFT code, 3 runs (292 atoms): 156 to 399 s each on one H100.", "r²SCAN single point with a search for lower states in our DFT code, 3 runs (292 atoms): 21 to 23 s each on one H100.", "HSE06 relaxation in our DFT code (289 atoms): 642 s on 32 vCPUs (AMD EPYC).", "HSE06 single point with a search for lower states in our DFT code, 2 runs (288 to 289 atoms): 67 to 87 s each on one H200.", "HSE06 relaxation of a reaction's end in our DFT code, 2 runs (292 atoms): 46 to 50 s each on one H100.", "HSE06 elastic band in our DFT code (292 atoms): 456 s on one H100.", "HSE06 single point with a search for lower states in our DFT code, 3 runs (292 atoms): 74 to 75 s each on one H100.", "HSE06 relaxation of a reaction's end in our DFT code (288 atoms): 43 s on one H200.", "HISS single point with a search for lower states in our DFT code, 4 runs (289 to 292 atoms): 90 to 117 s each on one H100.", "HISS single point with a search for lower states in our DFT code (288 atoms): 80 s on one H200.", "RPBE single point with a search for lower states in our DFT code, 3 runs (292 atoms): 18 to 21 s each on one H100.", "RPBE single point with a search for lower states in our DFT code, 2 runs (288 to 289 atoms): 91 to 358 s each on 32 vCPUs (AMD EPYC, Intel Xeon).", "r²SCAN+rVV10 single point with a search for lower states in our DFT code, 3 runs (292 atoms): 22 to 28 s each on one H100.", "r²SCAN+rVV10 single point with a search for lower states in our DFT code, 2 runs (288 to 289 atoms): 119 to 334 s each on 32 vCPUs (AMD EPYC, Intel Xeon).", "LC-ωPBE single point with a search for lower states in our DFT code, 3 runs (292 atoms): 165 to 194 s each on one H100.", "LC-ωPBE single point with a search for lower states in our DFT code, 2 runs (288 to 289 atoms): 144 to 158 s each on one H200.", "r²SCAN displacements of hydrogen in our DFT code, 3 runs (292 atoms): 342 to 793 s each on 32 vCPUs (AMD EPYC, AMD EPYC 9755, Intel Xeon)."]}